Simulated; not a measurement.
{"formula": "TlPO2F2", "space_group": "Cmcm", "property": "band gap", "method": {"name": "HSE06, without phonons or spin–orbit coupling, but for the values that name the coupling", "program": "dft", "known_error": "In our tests on ten halides of Tl or Pb, HSE06 without spin–orbit coupling missed the measured gap by 0.3 eV on average, either way."}, "notes": ["HSE06's band edges were sought on its k-mesh, at points where the ground state's bands lie at or near their edges, and where its own levels pointed to a narrower gap. So a place that symmetry doesn't fix is usually taken from those bands, and is only rough.", "The change that spin–orbit coupling makes to the gap is from HSE06 made self-consistent with it.", "In our tests on five halides of Tl or Pb, HSE06's gap with the coupling was 0.4 to 1.0 eV narrower than the measured one.", "Coordinates of k are in the reciprocal axes of the conventional cell."], "caution": "The crystal's structure or ground state is in some doubt; see the notes after the results.", "values": {"band_gap_eV": 5.26, "gap_type": "indirect", "valence_top_at": "near k = (0.4, 0, 0)", "conduction_bottom_at": "Γ", "least_direct_gap_eV": 5.39, "least_direct_gap_at": "zone-boundary point k = (0.5, 0.5, 0)", "band_gap_with_spin_orbit_eV": 5.05, "least_direct_gap_with_spin_orbit_eV": 5.18}, "structure": {"cell": {"a": 6.282, "b": 7.471, "c": 8.267}, "sites": [["Tl", "4a", 0, 0, 0], ["P", "4c", 0, 0.5077, 0.25], ["O", "8g", 0.2067, 0.6028, 0.25], ["F", "8f", 0, 0.3687, 0.1072]], "relaxed_in": "r²SCAN+rVV10", "starting_structure": "a calculated one, made by putting other elements into a structure from the Materials Project or the Crystallography Open Database and relaxing it with the learned potential PET-OMat"}, "ground_state": {"method": "r²SCAN+rVV10", "program": "dft", "energy_above_hull_meV_per_atom": 38, "band_gap_eV": 4.43, "band_gap_with_spin_orbit_eV": 4.2, "magnetic_order": "none"}, "notes_on_the_results": {"notes": ["The remaining notes are on the crystal's structure and ground state.", "The crystal's relaxation moved far from the starting structure.", "Another structure of this formula, one from our own calculations in space group C2/c, lies 29 meV per atom below the crystal."]}, "run_times": {"this_property": ["HSE06 single point with band energies, 2 runs (12 atoms): 9 s (18 k-points, bands at 3 k-points) and 16 s (32 k-points, bands at 2 k-points) on 16 vCPUs (AMD EPYC).", "HSE06+SOC single point with band energies (12 atoms, 18 k-points, bands at 3 k-points): 52 s on 16 vCPUs (Intel Xeon).", "Together these used 21 vCPU-minutes."]}}